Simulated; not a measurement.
{"formula": "TaRu4Ga3", "space_group": "I4/mmm", "property": "orbital make-up of the electronic states", "method": {"name": "r²SCAN, with Löwdin's projections of the states", "program": "our DFT code", "known_error": "In our tests on 61 crystals, our DFT code and VASP agreed within 0.05 eV on a centre and 1 point on a share nine times in ten, but another choice of orbitals often changes a share by 10 to 60% of itself, and typically moves a centre by 0.1 eV, or by 0.3 for an early metal's d and 0.7 for a metal's p."}, "notes": ["Our DFT code projects the states on free atoms' orbitals, made orthogonal by Löwdin's method, and our own script averages over energy, so counts and shares are approximate.", "A shell's centre is the mean energy of the middle 80% of its filled states, over all its element's atoms, and its marks are the means around their 10% and 90% points. Its count includes its share of the bonds, so a formally empty shell has one too.", "Energies are from the Fermi level, and states are counted down to −12 eV, or −17 for Ta 5d, Ga 4s and Ga 4p. A shell may have gaps between its marks, so its centre is a mean and needn't be a level. Weight in a distant band can pull a mark far out, and the centre too.", "Densities of states are of both spins, and are converged to about 5%, except beside narrow peaks and in dips. Those at the Fermi level are averaged over about 0.1 eV, so beside a steep edge they take in its tail.", "The rest of the states lies in shells that aren't named, such as most elements' outer s, or in no orbital, as between the atoms. Most metals' empty p shells aren't projected on, so their neighbours' counts and shares take in part of that weight.", "These states are calculated without spin–orbit coupling, which would split Ta 5d."], "values": {"filled_shells": {"Ta 5d": {"electrons_per_atom": 3.6, "centre_eV": -3.2, "lower_mark_eV": -5.7, "upper_mark_eV": -1.4}, "Ru 4d": {"electrons_per_atom": 7.4, "centre_eV": -2.3, "lower_mark_eV": -4.9, "upper_mark_eV": -0.5}, "Ga 4s": {"electrons_per_atom": 1.0, "centre_eV": -7.5, "lower_mark_eV": -9.4, "upper_mark_eV": -3.9}, "Ga 4p": {"electrons_per_atom": 2.1, "centre_eV": -3.81, "lower_mark_eV": -7.3, "upper_mark_eV": -1.2}}, "states_at_the_fermi_level_per_eV_per_atom": 0.46, "mean_states_per_eV_per_atom_in_ranges_from_the_fermi_level": {"−1.5 to 0 eV": 1.03, "−0.3 to 0 eV": 0.75, "0 to 0.3 eV": 0.32, "0 to 1.5 eV": 0.19}, "shares_at_the_fermi_level_percent": {"Ru 4d": 78, "Ga 4p": 9, "Ta 5d": 5, "Ga 4s": 2, "the rest": 6}, "states_at_the_fermi_level_per_eV_per_atom_of_its_element": {"Ta 5d": 0.18, "Ru 4d": 0.72, "Ga 4s": 0.021, "Ga 4p": 0.11}}, "structure": {"cell": {"a": 4.304, "c": 12.084}, "sites": [["Ta", "2a", 0, 0, 0], ["Ru", "8g", 0, 0.5, 0.129], ["Ga", "2b", 0, 0, 0.5], ["Ga", "4e", 0, 0, 0.251]], "relaxed_in": "r²SCAN", "starting_structure": "a calculated one from the Alexandria database"}, "ground_state": {"method": "r²SCAN", "program": "our DFT code", "energy_above_hull_meV_per_atom": 0, "magnetic_order": "none"}, "notes_on_the_results": {"notes": ["Within 1.5 eV of the Fermi level the density of states, per eV and atom and averaged over about 0.1 eV, is highest (1.30) at −1.45 eV. Within 1.5 eV of the Fermi level it is lowest (0.088) at +1.15 eV."]}, "run_times": {"this_property": ["Our DFT code, r²SCAN single point with density of states (8 atoms, 9×9×9 k-mesh, 16×16×16 k-mesh for the density of states): 20 s on 16 vCPUs (AMD EPYC)."]}}